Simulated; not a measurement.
{"formula": "PdInGa4", "space_group": "I4/mcm", "property": "plasma frequency and Fermi velocity", "method": {"name": "r²SCAN", "program": "The DFT code and BoltzTraP2 26.3.1", "known_error": "In our tests on 28 metals, its plasma frequencies missed the measured ones by 13% in the median and were mostly too high, most of all in the magnets Fe and FeSn, at 1.7 and 2.6 times the measured."}, "notes": ["BoltzTraP2 interpolated the bands from 1452 irreducible k-points. The sums over the Fermi surface are at 300 K, without spin–orbit coupling. The plasma frequency is Drude's, unscreened. All electrons are taken to have one mean free path λ, which isn't calculated. Correlations that make electrons heavier are left out."], "structure": {"cell": {"a": 6.478, "c": 10.609}, "sites": [["Pd", "4a", 0, 0, 0.25], ["In", "4c", 0, 0, 0], ["Ga", "16l", 0.143, 0.643, 0.1478]], "relaxed_in": "r²SCAN", "starting_structure": "a calculated one from the Alexandria database"}, "values": {"plasma_frequency_eV": 4.91, "rms_fermi_velocity_1e5_m_per_s": 8.57, "resistivity_times_mean_free_path_1e-16_ohm_m2": 18.5, "lowest_plasma_frequency_eV": 4.1, "highest_plasma_frequency_eV": 6.23, "resistivity_times_mean_free_path_along_best_axis_1e-16_ohm_m2": 12.5, "resistivity_times_mean_free_path_along_worst_axis_1e-16_ohm_m2": 24.3}, "ground_state": {"method": "r²SCAN", "program": "dft", "energy_above_hull_meV_per_atom": 68, "magnetic_order": "none"}, "notes_on_the_results": {"notes": ["The plasma frequency is 4.10 eV in the ab plane and 6.23 along c, with a root mean square of 4.91. On their own k-mesh, these sums have 0.23 states per eV and atom at the Fermi level.", "The resistivity times λ is 24.3 × 10⁻¹⁶ Ω m² in the ab plane and 12.5 along c, with a harmonic mean of 18.5."]}, "run_times": {"this_property": ["r²SCAN single point with band energies (12 atoms, 200 k-points, bands at 40 k-points): 18 s on 4 vCPUs (AMD EPYC).", "r²SCAN single point with band energies, 8 runs (12 atoms, 200 k-points): from 10 s (bands at 102 k-points) to 58 s (bands at 1,452 k-points) on 16 vCPUs (AMD EPYC), summing to 3.2 min.", "BoltzTraP2, band interpolation and Boltzmann transport, 5 runs (12 atoms): from 10 s (5 bands, 40 irreducible k-points) to 26 s (8 bands, 1,452 irreducible k-points) on 4 vCPUs (AMD EPYC), summing to 87 s.", "Together these used 59 vCPU-minutes."]}}